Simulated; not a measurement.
{"what": "The least recoil energy that knocks Si off a surface, as in sputtering and in the ion step of plasma atomic layer etching", "surface": "Si₀.₅Ge₀.₅(100)-(2×1), with one H on each dimer atom, then modified (H replaced by F: 6 in the cell, or 4.9 per nm²)", "kick": "It's given to the Si atom, and not to the ligands that hang on it, along the outward normal.", "series": "Other records change the material, its ending, the modifier, its coverage, the kicked atoms or the angle.", "method": "Born–Oppenheimer molecular dynamics in plane-wave PAW DFT, with r²SCAN in VASP, a cutoff of 400 eV and no dipole correction. It has a shifted 2×2 mesh, Gaussian smearing of 0.08 eV, whose free energy it follows, and the PAW files F, Ge, H and Si.", "search": "The kicked atoms are given one common velocity, and the rest start still, at 0 K. Velocity Verlet moves them on VASP's forces, with no thermostat and a time step that keeps each move under about 0.1 Å. As bonds stretch, the electrons are solved again from spin-polarised starts, and a lower state is taken. A trial near the threshold then goes back to about where that state became the lower. The energy that it still gains is added to the outward motion of the kicked atoms and their ligands. A trial ends once the leading atom has turned back, or has come clear, with whatever it carries, by 2.5 Å more than the covalent radii's sum and at least 4 Å, or by 0.8 Å less once it's over the whole slab and pulled by under 0.2 eV/Å. One that does neither in 1.6 ps or 700 steps, or that nears the slab's next image, counts as not leaving. One that is clear counts as leaving if it has energy to spare. That is its kinetic energy along the normal, less the binding that remains and the numerical drift of the total energy, of which a hot molecule, or one with atoms that weren't kicked, is charged only its rise's share. The binding comes from the slab and the fragment calculated apart, each neutral and as it stands. Kicks are tried until one that takes it off and one that doesn't lie within 6%. That assumes that a stronger kick never does less, which can fail where the atom runs into others or can take them with it.", "limits": "This is one site and one direction, and counts only the first flight. What leaves is taken to be neutral, and the electrons stay in their lowest state that was found. Their total spin is free to change, which a real flight may be too quick for, and would then cost more. There are no vibrations, which would spread the threshold, and no spin–orbit coupling, which would lower it for a heavy open-shell atom. It isn't the ion energy at which sputtering begins, since an ion passes on only part of its energy, and that has to be turned outwards.", "check_against_measurements": "Three thresholds in r²SCAN were checked against electron-beam damage. A threshold's largest part is the energy to free an atom, which was checked by 24 elements' cohesive energies, without zero-point or spin–orbit terms. In r²SCAN those are a mean of 0.36 eV (6%) off, and the differences between elements 0.51 eV (25%), of which 94% have the right sign. The three thresholds meet the marks that were set beforehand, and those differences miss theirs, of 20%. Neither check has a surface of this sort, so it's unchecked.", "slab": "F₆Ge₂₈H₁₈Si₂₈, over 122 Å². The slab was cut from the bulk crystal, with 7 atomic layers and an H-capped back. The lowest 2 layers and their H are held. Of the surface before its modification: The alloy is one random arrangement, with each layer half Ge and every dimer Si–Ge, whereas Ge gathers at a real face. The modified layer is the lowest, in r²SCAN+rVV10 in our DFT code, of those that learned potentials proposed after 7,932 trial structures. A plasma leaves a layer that is less ordered, and often thicker. Its lattice is r²SCAN+rVV10's, from our DFT code. Its free atoms were relaxed in r²SCAN in VASP, to a largest force of 0.04 eV/Å.", "threshold_in_r²SCAN": {"no_threshold": "The search was stopped unfinished, for want of computing time. A kick of 7.002 eV took the Si off, as SiF₃. One of 6.163 eV didn't."}, "the_kicked_atoms": {"about": "In r²SCAN, before the kick. Bonds are judged by distance, up to 1.25 times the covalent radii's sum, but none is counted between a compound's cations, and only one for an H on a non-metal. Bader's charges scatter by about 0.1 e between like atoms, and divide a bond between the host's own atoms unreliably.", "kicked_mass_Da": 28.1, "depth_of_the_Si_under_the_highest_atom_Å": 0.89, "bonds_to_the_rest_Å": {"Si–Ge": [2.35], "Si–F": [1.58, 1.58, 1.59]}, "in_the_way": "Going straight, a kicked Si would pass 1.31 Å from F 78. They're 1.59 Å apart at rest, and their covalent radii sum to 1.68. That atom is carried off too.", "Bader_charges_e": {"the_kicked_Si": 2.49, "mean_of_the_atoms_that_hold_it": {"F": -0.84, "Ge": -0.28}}, "the_slab's_gap_on_these_k_points_eV": 0.64}, "frozen_removal_energy": {"about": "The energy to take the kicked atoms far away with every atom frozen, theirs and the slab's, as single points on the r²SCAN structure. The slab and the free atoms are each neutral, and each the lowest that a few starting spins led to. The other methods start from r²SCAN's electronic states, and only rVV10 has long-range dispersion. Nothing relaxes, so it's more than a desorption energy.", "eV": {"r²SCAN": 17.71, "r²SCAN+rVV10": 17.84, "PBEsol": 17.64, "RPBE": 15.92, "HSE06": 17.84}, "the_methods": "agree that it costs energy", "spread_eV": 1.92, "spread_%_of_r²SCAN's": 10.8, "moments_in_r²SCAN_μB": {"free Si": 2, "the slab that is left": 2.0}}, "trials_in_r²SCAN": [{"kick_eV": 4.774, "outcome": "SiF₃ comes clear, but would fall back", "after_fs": 292, "steps_calculated": 199, "highest_rise_of_its_centre_with_any_ligands_still_near_it_Å": 1.39, "kinetic_energy_along_the_normal_eV": 0.0, "binding_that_remains_eV": 0.1, "spare_eV": -0.11, "gained_by_changes_of_spin_state_eV": 0.04, "drift_of_the_total_energy_%_of_the_kick": 4.2}, {"kick_eV": 6.163, "outcome": "the Si turned back", "after_fs": 258, "steps_calculated": 180, "highest_rise_of_its_centre_with_any_ligands_still_near_it_Å": 1.55, "gained_by_changes_of_spin_state_eV": 0.06, "drift_of_the_total_energy_%_of_the_kick": 4.9}, {"kick_eV": 7.002, "outcome": "SiF₃ leaves", "after_fs": 89, "steps_calculated": 70, "highest_rise_of_its_centre_with_any_ligands_still_near_it_Å": 1.73, "kinetic_energy_along_the_normal_eV": 1.41, "binding_that_remains_eV": 0.52, "spare_eV": 0.85, "gained_by_changes_of_spin_state_eV": 0.04, "drift_of_the_total_energy_%_of_the_kick": 1.9}, {"kick_eV": 7.956, "outcome": "SiF₃ leaves", "after_fs": 75, "steps_calculated": 57, "highest_rise_of_its_centre_with_any_ligands_still_near_it_Å": 1.64, "kinetic_energy_along_the_normal_eV": 1.91, "binding_that_remains_eV": 0.27, "spare_eV": 1.61, "gained_by_changes_of_spin_state_eV": 0.03, "drift_of_the_total_energy_%_of_the_kick": 1.3}, {"kick_eV": 13.26, "outcome": "SiF₃ leaves", "after_fs": 76, "steps_calculated": 57, "highest_rise_of_its_centre_with_any_ligands_still_near_it_Å": 2.17, "kinetic_energy_along_the_normal_eV": 3.05, "binding_that_remains_eV": 0.51, "spare_eV": 2.52, "gained_by_changes_of_spin_state_eV": 0.06, "drift_of_the_total_energy_%_of_the_kick": 0.4}, {"kick_eV": 22.1, "outcome": "SiF₃ leaves, and is so stretched that it may come apart", "after_fs": 66, "steps_calculated": 69, "highest_rise_of_its_centre_with_any_ligands_still_near_it_Å": 2.46, "kinetic_energy_along_the_normal_eV": 5.22, "binding_that_remains_eV": 0.52, "spare_eV": 4.66, "gained_by_changes_of_spin_state_eV": 0.09, "drift_of_the_total_energy_%_of_the_kick": 0.5}, {"kick_eV": 25.1, "outcome": "SiF₃ leaves, and is so stretched that it may come apart", "after_fs": 102, "steps_calculated": 94, "highest_rise_of_its_centre_with_any_ligands_still_near_it_Å": 6.55, "kinetic_energy_along_the_normal_eV": 5.2, "binding_that_remains_eV": 0.7, "spare_eV": 4.45, "gained_by_changes_of_spin_state_eV": 0.09, "drift_of_the_total_energy_%_of_the_kick": 0.3}], "the_slowest_flight_that_left": {"about": "In r²SCAN, after the kick of 7.002 eV. The rise, the kinetic energy and the pull are along the normal, for the centre of mass of the kicked atoms with any ligands that hung on them, less any that have broken away. Their moment is that within the PAW spheres, which hold only part of it.", "columns": ["fs", "rise_Å", "kinetic_energy_eV", "the_cell's_potential_energy_eV", "pull_back_eV_per_Å", "moment_μB"], "rows": [[24.89, 0.53, 1.74, 4.65, 0.67, 0.39], [50.39, 1.02, 1.53, 3.95, 0.1, 0.44], [77.39, 1.52, 1.48, 4.5, 0.24, 0.37]], "hardest_pull_eV_per_Å": 1.59, "at_a_rise_of_Å": 0.19, "as_SiF₃_comes_clear": {"angle_from_the_normal_deg": 4, "kinetic_energy_of_its_sideways_motion_eV": 0.01, "kinetic_energy_of_its_rotation_and_vibration_eV": 0.69, "kinetic_energy_of_the_slab_eV": 0.04, "largest_move_of_an_atom_of_the_slab_Å": 0.2}}, "tests_of_the_method": {"The frozen removal energy in r²SCAN on a Γ-centred 3×3 mesh": {"eV": 17.71, "difference_eV": 0.0, "difference_%": 0.0}}, "structure": {"about": "In Å, with atoms counted from 0.", "cell": [[11.067, 0.0, 0.0], [0.0, 11.067, 0.0], [0.0, 0.0, 26.1]], "symbols": ["Si", "Si", "Ge", "Si", "Ge", "Si", "Ge", "Ge", "Ge", "Si", "Ge", "Si", "Si", "Si", "Ge", "Ge", "H", "H", "H", "H", "H", "H", "H", "H", "H", "H", "H", "H", "H", "H", "H", "H", "Si", "Ge", "Ge", "Si", "Ge", "Si", "Si", "Ge", "Si", "Ge", "Si", "Ge", "Si", "Ge", "Ge", "Si", "Ge", "Si", "Si", "Ge", "Si", "Ge", "Ge", "Si", "Si", "Si", "Ge", "Ge", "Si", "Si", "Ge", "Si", "Ge", "Ge", "Si", "H", "F", "F", "Si", "Ge", "Ge", "Si", "Ge", "H", "F", "F", "F", "F"], "positions": [[8.3, 5.533, 2.959], [0.0, 8.3, 2.959], [8.3, 0.0, 2.959], [0.0, 2.767, 2.959], [2.767, 5.533, 2.959], [5.533, 8.3, 2.959], [2.767, 0.0, 2.959], [5.533, 2.767, 2.959], [9.683, 4.15, 4.343], [1.383, 6.917, 4.343], [9.683, 9.683, 4.343], [1.383, 1.383, 4.343], [4.15, 4.15, 4.343], [6.917, 6.917, 4.343], [4.15, 9.683, 4.343], [6.917, 1.383, 4.343], [7.483, 4.721, 2.046], [9.133, 6.326, 2.044], [0.831, 9.102, 2.049], [10.237, 7.505, 2.044], [7.467, 10.225, 2.018], [9.121, 0.841, 2.006], [10.257, 1.954, 2.036], [0.807, 3.582, 2.037], [3.584, 6.371, 2.0], [1.93, 4.685, 2.029], [6.342, 9.119, 2.042], [4.724, 7.488, 2.036], [1.928, 10.234, 2.017], [3.598, 0.842, 2.015], [6.372, 3.599, 2.017], [4.704, 1.916, 2.021], [0.046, 5.542, 5.712], [2.773, 8.255, 5.745], [11.052, 0.049, 5.757], [2.721, 2.808, 5.693], [5.568, 5.502, 5.715], [8.261, 8.301, 5.709], [5.536, 11.046, 5.722], [8.334, 2.739, 5.794], [1.368, 4.176, 7.129], [4.212, 6.882, 7.198], [1.383, 9.685, 7.023], [4.096, 1.358, 7.026], [6.952, 4.15, 7.107], [9.68, 6.92, 7.049], [6.879, 9.668, 7.177], [9.7, 1.4, 7.238], [2.754, 5.531, 8.63], [5.542, 8.26, 8.66], [2.711, 10.987, 8.386], [5.524, 2.75, 8.401], [8.29, 5.562, 8.418], [11.073, 8.388, 8.469], [8.3, 11.057, 8.64], [0.029, 2.813, 8.533], [7.054, 6.886, 9.924], [3.879, 9.523, 9.825], [6.764, 1.374, 9.986], [-0.469, 6.509, 10.781], [9.653, 9.601, 9.986], [6.077, 5.098, 11.138], [8.668, 7.944, 11.497], [4.816, 0.303, 11.112], [7.77, 3.324, 11.213], [1.772, 7.388, 9.982], [0.032, 11.06, 11.103], [5.714, 5.472, 12.533], [1.005, 10.233, 12.083], [5.212, -0.048, 12.635], [13.436, 2.819, 13.23], [4.229, 4.084, 9.972], [9.698, 4.27, 9.903], [1.41, 1.332, 9.757], [3.197, 2.159, 11.127], [8.162, 2.985, 12.663], [-0.809, 12.054, 12.053], [12.798, 1.65, 14.084], [14.561, 3.496, 14.118], [12.296, 3.915, 13.043]], "held_atoms": [0, 1, 2, 3, 4, 5, 6, 7, 8, 9, 10, 11, 12, 13, 14, 15, 16, 17, 18, 19, 20, 21, 22, 23, 24, 25, 26, 27, 28, 29, 30, 31], "kicked_atoms": [70], "direction_of_the_kick": [0, 0, 1], "moves_of_over_0.2_Å_by_the_end_of_the_trial_at_7.002_eV": {"Si 70": [-0.38, 0.29, 2.61], "Ge 74": [-0.01, 0.05, 0.19], "F 77": [0.08, -0.31, 1.35], "F 78": [0.36, -0.03, 1.35], "F 79": [0.34, -0.29, 1.2]}}, "run_times": ["r²SCAN relaxation in VASP (80 atoms): 1,221 s on 32 vCPUs (AMD EPYC).", "single point in VASP (r²SCAN), 10 runs (76 to 80 atoms): 83 to 1,348 s each on 32 vCPUs (AMD EPYC, Intel Xeon).", "single points of a free atom or molecule in VASP, in several spin states (r²SCAN), 7 runs (1 to 4 atoms): 33 to 455 s each on 16 vCPUs (AMD EPYC, Intel Xeon).", "a leg of a r²SCAN trajectory in VASP, 31 runs (80 atoms): 1,564 to 7,955 s each on 32 vCPUs (AMD EPYC, Intel Xeon).", "single points in VASP (r²SCAN, r²SCAN+rVV10, PBEsol, RPBE), 2 runs (79 to 80 atoms): 199 to 769 s each on 32 vCPUs (AMD EPYC, Intel Xeon).", "single points of a free atom or molecule in VASP, in several spin states (r²SCAN, r²SCAN+rVV10, PBEsol, RPBE) (1 atoms): 51 s on 16 vCPUs (AMD EPYC).", "r²SCAN single point in VASP, with Bader's charges by critic2 (80 atoms): 146 s on 32 vCPUs (AMD EPYC).", "single points in VASP (r²SCAN, HSE06), 2 runs (79 to 80 atoms): 1,131 to 3,344 s each on 32 vCPUs (Intel Xeon).", "single points of a free atom or molecule in VASP, in several spin states (r²SCAN, HSE06) (1 atoms): 46 s on 16 vCPUs (AMD EPYC)."]}